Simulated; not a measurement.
{"molecule": "Sb(SiH3)3", "what": "The cross section and rate for the ionisation of tris(silyl)antimony by electrons, with its polarisability, in the gas", "formula": "H9SbSi3", "ligands": {"SiH3": "silyl"}, "about": "Each species is calculated as one molecule in vacuum, in its lowest form found. Molecules are chosen to fill series, and some have never been made.", "series": ["The ions of M(SiH3)3, in the gas", "The ions of SbX3, in the gas", "The ions of SbH₃₋ₙ(SiH3)ₙ, in the gas", "The ions of Sb(SiH3)ₙ, in the gas", "The ions of Sb(SiH3)₃₋ₙClₙ, in the gas"], "method": {"structure": "The lowest form found of the neutral, a singlet, from starts that the learned potential OrbMol-v2 proposed. It was relaxed in ωB97X-D3(BJ), in PySCF.", "cross_section": "The binary-encounter-Bethe (BEB) model of Kim and Rudd (Phys. Rev. A 50, 3954), a formula with no fitted constant, on the binding and kinetic energies of Hartree–Fock orbitals from PySCF 2.15.1. Those are in def2-TZVP. The level with the largest share (93%) of the orbital that ωB97X-D3(BJ)'s ion lacks is moved to ωB97M-V's vertical ionisation energy, as is any that lies above that, and the others keep Hartree–Fock's energies, which are often too deep. The rates depend strongly on those levels, so they're rougher than the peak. It's the total over all the ions that a collision gives, but leaves out excitation followed by autoionisation. Orbitals of like energies are listed together. Atoms beyond Ne have that basis uncontracted, and SBKJC core potentials, after Huo and Kim (Chem. Phys. Lett. 319, 576). Ionisation from those cores is left out.", "on_G₀W₀'s_levels": "The same sum, on ωB97X-D3(BJ)'s orbitals in that basis, with their binding energies from PySCF's G₀W₀ (density-fitted, by analytic continuation), and with no level moved. Each estimates a band of the photoelectron spectrum, without spin–orbit coupling, though beyond about 20 eV a real band often breaks up into satellites. Levels that DFT puts deeper than 40 eV only keep DFT's energies, and are marked so. A level's make-up is Löwdin's, in the free atoms' orbitals.", "dipole_and_polarisability": "ωB97M-V without its VV10 term, in PySCF, with all electrons in x2c-TZVPPall and diffuse functions. The polarisability is the electronic part alone, from the dipole in small static fields."}, "checks_against_measurements": ["On 13 measured peak cross sections of main-group molecules (etchants, CO2 and halides of Si, Ga, Ge and Sn), BEB on Hartree–Fock's levels is off by a mean of 1.54 Å² (20.6%), and it misses the limits that were set beforehand (20% in values, 50% in their differences, and 85% of those with the right sign). Its mean signed error is -9.8%, and its largest is 3.71 Å². Its differences between related molecules are 38% off, and 10 of the 11 that are clearly not zero have the right sign. On those 13, BEB on G₀W₀'s levels is off by 22.7%, and misses the limits too. On 7 more (alcohols, oxides of nitrogen and C2H2), which are too few to judge, the two are off by 12.5% and 20.6%, or 16.1% and 19.5% with a rough value for SiMe4.", "The rates, and the cross sections away from the peak, aren't checked.", "On 240 measured photoelectron bands up to 20 eV, of 50 small closed-shell molecules with no metal (matched in order), G₀W₀ is off by a mean of 0.24 eV (1.6%) and at most 1.0 eV, which passes the limit of 3% that was set beforehand. On 58 measured first bands of closed shells, many with heavy atoms, G₀W₀ is off by a mean of 0.15 eV (1.3%) and at most 0.5 eV, which passes the limit of 3% that was set beforehand. Radicals' aren't checked.", "On 16 measured polarisabilities (of hydrides, halides, three metallocenes and OsO4), ωB97M-V is off by a mean of 0.31 Å³ (3.6%), which passes the limit of 6% that was set beforehand, as do its trends. It had no case like this one, so this counts as unchecked."], "vertical_ionisation_energy_eV": {"ωB97M-V": 8.86, "PBE0-D3(BJ)": 8.83, "r²SCAN-D4": 8.83, "B2GP-PLYP-D3(BJ)": 8.86, "CCSD(T)": 8.9}, "Hartree–Fock_orbitals_[binding_eV,kinetic_eV,electrons]": [[9.2, 11.1, 2, "moved to the ionisation energy"], [10.2, 12.9, 4], [13.1, 15.0, 6], [13.6, 13.7, 4], [14.0, 13.0, 2], [17.3, 10.2, 2], [19.5, 8.9, 4], [22.0, 5.9, 2]], "BEB_cross_section_Å²": {"10 eV": 0.343, "12 eV": 1.63, "15 eV": 4.27, "20 eV": 8.91, "30 eV": 14.8, "50 eV": 18.0, "70 eV": 17.8, "100 eV": 16.2, "200 eV": 11.8, "500 eV": 6.43, "1000 eV": 3.78}, "its_peak": {"eV": 56, "Å²": 18.1}, "BEB_rate_coefficient_for_Maxwellian_electrons_m³_per_s": {"kT = 2 eV": {"value": 8.1e-16, "with_the_methods'_highest_and_lowest_ionisation_energies": [8e-16, 8.2e-16]}, "kT = 3 eV": {"value": 5.8e-15, "with_the_methods'_highest_and_lowest_ionisation_energies": [5.7e-15, 5.8e-15]}, "kT = 5 eV": {"value": 3.3e-14, "with_the_methods'_highest_and_lowest_ionisation_energies": [3.3e-14, 3.3e-14]}, "kT = 10 eV": {"value": 1.5e-13, "with_the_methods'_highest_and_lowest_ionisation_energies": [1.5e-13, 1.5e-13]}}, "on_G₀W₀'s_levels": {"G₀W₀_levels_[binding_eV,kinetic_eV,electrons,make-up]": [[9.1, 11.6, 2, "62% Sb 5p"], [9.9, 13.2, 4, "39% Sb 5p, 38% Si 3p"], [12.4, 15.1, 6, "59% H 1s, 37% Si 3p"], [12.9, 13.5, 4, "52% H 1s, 42% Si 3p"], [13.2, 12.7, 2, "50% H 1s, 43% Si 3p"], [15.9, 10.2, 2, "31% Sb 5s, 31% H 1s"], [17.8, 8.8, 4, "51% Si 3s, 40% H 1s"], [19.3, 5.8, 2, "35% Si 3s, 34% Sb 5s"]], "BEB_cross_section_Å²": {"10 eV": 0.285, "12 eV": 1.68, "15 eV": 4.94, "20 eV": 10.2, "30 eV": 16.5, "50 eV": 19.6, "70 eV": 19.3, "100 eV": 17.5, "200 eV": 12.6, "500 eV": 6.84, "1000 eV": 4.01}, "its_peak": {"eV": 54, "Å²": 19.7}, "BEB_rate_coefficient_for_Maxwellian_electrons_m³_per_s": {"kT = 2 eV": 8.8e-16, "kT = 3 eV": 6.4e-15, "kT = 5 eV": 3.7e-14, "kT = 10 eV": 1.7e-13}, "agreement": "Its first level, at 9.07 eV, is 2% above ωB97M-V's vertical ionisation energy without its spin–orbit shift. Its peak is 9% above that on Hartree–Fock's levels, and its rate at kT = 3 eV is 12% above theirs."}, "in_ωB97M-V": {"dipole_moment_D": 0.16, "mean_polarisability_Å³": 20.2}, "atoms_in_ωB97X-D3(BJ)_Å": "Sb 0.000 0.000 0.000; Si 2.216 -0.268 1.183; H 2.342 0.727 2.281; H 3.325 -0.057 0.215; H 2.334 -1.633 1.758; Si -0.927 0.940 2.154; H -0.192 2.174 2.540; H -2.367 1.271 1.998; H -0.780 -0.065 3.240; Si 0.712 2.347 -0.605; H 1.680 2.870 0.396; H -0.478 3.237 -0.630; H 1.354 2.365 -1.945", "run_times": ["ωB97X-D3(BJ) relaxations of a neutral species, with its vibrations, and its single points in four functionals and with spin–orbit coupling, and its ions at that structure, its Hartree–Fock orbitals and its dipole in small fields, in PySCF (13 atoms): 406 s on 8 vCPUs (AMD EPYC).", "ωB97X-D3(BJ) single points of a neutral and its cation, with the neutral's Hartree–Fock orbitals and G0W0 levels, in PySCF (13 atoms): 83 s on 4 vCPUs (AMD EPYC)."]}